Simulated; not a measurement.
{"formula": "Cs3KCd2Cl8", "space_group": "P-3m1", "property": "band gap", "method": {"name": "HSE06, without phonons or spin–orbit coupling, but for the values that name the coupling", "program": "dft"}, "structure": {"cell": {"a": 7.556, "c": 9.859}, "sites": [["Cs", "1a", 0, 0, 0], ["Cs", "2d", "1/3", "2/3", 0.3918], ["K", "1b", 0, 0, 0.5], ["Cd", "2d", "1/3", "2/3", 0.8172], ["Cl", "2d", "1/3", "2/3", 0.0601], ["Cl", "6i", 0.1667, 0.8333, 0.6981]], "relaxed_in": "r²SCAN+rVV10", "starting_structure": "a calculated one from the Alexandria database"}, "values": {"band_gap_eV": 5.53, "gap_type": "direct", "valence_top_at": "Γ", "conduction_bottom_at": "Γ", "least_direct_gap_eV": 5.53, "band_gap_with_spin_orbit_eV": 5.49}, "ground_state": {"method": "r²SCAN+rVV10", "program": "dft", "energy_above_hull_meV_per_atom": 79, "band_gap_eV": 4.71, "magnetic_order": "none"}, "notes_on_the_results": {"notes": ["The gap with spin–orbit coupling is HSE06's, less the 0.04 eV that the coupling takes from the gap in r²SCAN on this structure."], "on_the_method": {"known_error": "In our tests on ten ionic halides to which it gave 4 to 6 eV, HSE06 was 1.1 to 2.6 eV narrower than the measured band gap."}}, "run_times": {"this_property": ["HSE06 single point with band energies (14 atoms, 18 k-points, bands at 2 k-points): 30 s on 16 vCPUs (Intel Xeon).", "r²SCAN single point, 2 runs (14 atoms): 15 s (18 k-points) and 24 s (100 k-points) on 4 vCPUs (Intel Xeon).", "r²SCAN single point with band energies, 2 runs (14 atoms, 18 k-points): 13 s (bands at 3 k-points) and 26 s (bands at 24 k-points) on 4 vCPUs (Intel Xeon).", "r²SCAN+SOC single point with band energies (14 atoms, 18 k-points, with a search for the band edges over many further k-points): 15 s on 16 vCPUs (Intel Xeon).", "Together these used 17 vCPU-minutes.", "Of these, the runs added for a study of the band edges with spin–orbit coupling (methods run: r²SCAN, r²SCAN+SOC) used 9.2 vCPU-minutes.", "A calculation may also rest on runs that weren't added for it."]}}